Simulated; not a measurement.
{"series": "Permittivity and gap: perovskite AZrO₃ with 2 Na for A and 1 O vacancy in 8 formula units, in the lowest arrangement found, stress-free", "what_changes": "A", "about": "These values are gathered from the members' own records, and the series may have further members that aren't given here. A pair of members is compared in the methods that have both. The methods disagree on it if two put it in opposite orders, each by more than any stated margin, and it's otherwise too close to tell if one is within that margin. Signs are counted likewise. A percentage is null where the mean size is within the margin. Agreement between methods doesn't show that they're right.", "quantities": [{"quantity": "1000 over the mean static permittivity", "methods_and_checks": ["DFT in VASP at 0 K, in small ordered cells, from structures that the learned potential PET-MAD proposed. Each functional has its own relaxations. A ferroelectric cell's permittivity is that of one frozen domain. So a dopant or strain that makes it more polar can lower it here, and yet raise it at room temperature, by bringing the Curie point nearer. No such permittivity has a check against measurements. Of the checks against measurements that bear on such cells, r²SCAN+rVV10 passed 2 and missed 1, as the members' records say. It missed the check of changes with doping and alloying. A doped cell is one arrangement in one shape of cell, either of which can decide the sign of a change."], "members": [{"member": "Ba", "note": "As the cell repeats, its added Na atoms form endless rows of sites under 4 Å apart. By formal charges, its ions' shifts give a polarisation in µC/cm² of 2.3 in r²SCAN+rVV10, 3.4 in PBEsol and 3.8 in the LDA. Its own record lists a doubt.", "r²SCAN+rVV10": 22.5, "PBEsol": 20.4, "LDA": 22.5}, {"member": "Sr", "note": "As the cell repeats, its added Na atoms form endless rows of sites under 4 Å apart. By formal charges, its ions' shifts give a polarisation in µC/cm² of 5.9 in r²SCAN+rVV10, 6.4 in PBEsol and 7.4 in the LDA. Its own record lists a doubt.", "r²SCAN+rVV10": 31.4, "PBEsol": 28.4, "LDA": 31.9}], "agreement": {"margin": 0.4, "all methods": {"on_each_member's_sign": {"agree": 2, "disagree": 0}, "on_each_pair's_order": {"agree": 1, "disagree": 0}}, "PBEsol against r²SCAN+rVV10": {"on_each_member's_sign": {"agree": 2, "disagree": 0}, "on_each_pair's_order": {"agree": 1, "disagree": 0}, "mean_difference": -2.55, "mean_absolute_difference_as_percent_of_the_mean_size": 9.5, "mean_absolute_difference_in_changes_between_members_as_percent_of_their_mean_size": 10.1}, "LDA against r²SCAN+rVV10": {"on_each_member's_sign": {"agree": 2, "disagree": 0}, "on_each_pair's_order": {"agree": 1, "disagree": 0}, "mean_difference": 0.25, "mean_absolute_difference_as_percent_of_the_mean_size": 0.9, "mean_absolute_difference_in_changes_between_members_as_percent_of_their_mean_size": 5.6}}}, {"quantity": "the permittivity between fields of ±1 MV/cm along the most polarisable axis", "methods_and_checks": ["DFT in VASP at 0 K, in small ordered cells, from structures that the learned potential PET-MAD proposed. Each functional has its own relaxations. For such cells it has no check against measurements. A doped cell is one arrangement in one shape of cell, either of which can decide the sign of a change."], "members": [{"member": "Ba", "note": "As the cell repeats, its added Na atoms form endless rows of sites under 4 Å apart. Its own record lists a doubt.", "r²SCAN+rVV10": 45.8, "PBEsol": 63.5, "LDA": 85.0}, {"member": "Sr", "note": "As the cell repeats, its added Na atoms form endless rows of sites under 4 Å apart. Its own record lists a doubt.", "r²SCAN+rVV10": 32.4, "PBEsol": 37.7, "LDA": 32.9}], "agreement": {"margin": 1.4, "all methods": {"on_each_member's_sign": {"agree": 2, "disagree": 0}, "on_each_pair's_order": {"agree": 1, "disagree": 0}}, "PBEsol against r²SCAN+rVV10": {"on_each_member's_sign": {"agree": 2, "disagree": 0}, "on_each_pair's_order": {"agree": 1, "disagree": 0}, "mean_difference": 11.5, "mean_absolute_difference_as_percent_of_the_mean_size": 29.4, "mean_absolute_difference_in_changes_between_members_as_percent_of_their_mean_size": 92.5}, "LDA against r²SCAN+rVV10": {"on_each_member's_sign": {"agree": 2, "disagree": 0}, "on_each_pair's_order": {"agree": 1, "disagree": 0}, "mean_difference": 19.9, "mean_absolute_difference_as_percent_of_the_mean_size": 50.8, "mean_absolute_difference_in_changes_between_members_as_percent_of_their_mean_size": 288.8}}}, {"quantity": "the gap, in eV", "methods_and_checks": ["DFT in VASP at 0 K, in small ordered cells, from structures that the learned potential PET-MAD proposed. Each functional has its own relaxations, but for the hybrids and any G₀W₀, which are on the r²SCAN+rVV10 structures. Of the checks against measurements that bear on such cells, HSE06 passed 1 and missed none, as the members' records say. A doped cell is one arrangement in one shape of cell, either of which can decide the sign of a change."], "members": [{"member": "Ba", "note": "As the cell repeats, its added Na atoms form endless rows of sites under 4 Å apart. Its own record lists a doubt.", "r²SCAN+rVV10": 2.93, "PBEsol": 2.64, "LDA": 2.67, "HSE06": 4.02, "dielectric-dependent hybrid": 4.43}, {"member": "Sr", "note": "As the cell repeats, its added Na atoms form endless rows of sites under 4 Å apart. Its own record lists a doubt.", "r²SCAN+rVV10": 3.25, "PBEsol": 2.93, "LDA": 2.95, "HSE06": 4.38, "dielectric-dependent hybrid": 4.87}], "agreement": {"margin": 0.02, "all methods": {"on_each_member's_sign": {"agree": 2, "disagree": 0}, "on_each_pair's_order": {"agree": 1, "disagree": 0}}, "PBEsol against r²SCAN+rVV10": {"on_each_member's_sign": {"agree": 2, "disagree": 0}, "on_each_pair's_order": {"agree": 1, "disagree": 0}, "mean_difference": -0.305, "mean_absolute_difference_as_percent_of_the_mean_size": 9.9, "mean_absolute_difference_in_changes_between_members_as_percent_of_their_mean_size": 9.4}, "LDA against r²SCAN+rVV10": {"on_each_member's_sign": {"agree": 2, "disagree": 0}, "on_each_pair's_order": {"agree": 1, "disagree": 0}, "mean_difference": -0.28, "mean_absolute_difference_as_percent_of_the_mean_size": 9.1, "mean_absolute_difference_in_changes_between_members_as_percent_of_their_mean_size": 12.5}, "HSE06 against r²SCAN+rVV10": {"on_each_member's_sign": {"agree": 2, "disagree": 0}, "on_each_pair's_order": {"agree": 1, "disagree": 0}, "mean_difference": 1.11, "mean_absolute_difference_as_percent_of_the_mean_size": 35.9, "mean_absolute_difference_in_changes_between_members_as_percent_of_their_mean_size": 12.5}, "dielectric-dependent hybrid against r²SCAN+rVV10": {"on_each_member's_sign": {"agree": 2, "disagree": 0}, "on_each_pair's_order": {"agree": 1, "disagree": 0}, "mean_difference": 1.56, "mean_absolute_difference_as_percent_of_the_mean_size": 50.5, "mean_absolute_difference_in_changes_between_members_as_percent_of_their_mean_size": 37.5}}}]}